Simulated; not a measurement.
{"formula": "Sr7W4O19", "space_group": "C2/m", "property": "lattice thermal conductivity", "of": {"temperature_K": 300}, "method": {"name": "harmonic phonons by finite displacements in r²SCAN", "program": "Our DFT code for the forces and phonopy 4.13 for the interpolation, with our own scripts for the force constants and sums", "known_error": "In our tests of r²SCAN, 11 of 136 crystals with a measured structure had an imaginary mode, and in 7 crystals whose lowest mode was at 20i to 73i cm⁻¹, VASP's lay within 9 cm⁻¹ of it."}, "notes": ["Wavevectors q are in the reciprocal axes of the conventional cell.", "The values leave out spin–orbit coupling.", "The remaining notes are on the crystal's structure and ground state.", "In a wide-gap oxide of Ti, V, Nb, Ta, Mo or W, the gap in r²SCAN is typically 0 to 15% below the measured edge of absorption, by our tests."], "caution": "Some of these results are doubtful; see the notes after them.", "structure": {"cell": {"a": 13.728, "b": 5.597, "c": 10.442, "beta": 98.17}, "sites": [["Sr", "2a", 0, 0, 0], ["Sr", "4i", 0.0829, 0, 0.6615], ["Sr", "4i", 0.2924, 0, 0.9125], ["Sr", "4i", 0.3604, 0, 0.5474], ["W", "4i", 0.1748, 0, 0.2825], ["W", "4i", 0.4638, 0, 0.1808], ["O", "2b", 0, 0.5, 0], ["O", "4i", 0.1007, 0, 0.4277], ["O", "4i", 0.1949, 0, 0.1118], ["O", "4i", 0.4535, 0, 0.3559], ["O", "8j", 0.0713, 0.2598, 0.2149], ["O", "8j", 0.1219, 0.2549, 0.8706], ["O", "8j", 0.2426, 0.2582, 0.6539]], "relaxed_in": "r²SCAN", "starting_structure": "a calculated one from the Materials Project"}, "values": {"conductivity_W_per_m_K": null}, "ground_state": {"method": "r²SCAN", "program": "our DFT code", "energy_above_hull_meV_per_atom": 0, "magnetic_order": "none"}, "notes_on_the_results": {"notes": ["No conductivity was calculated, since the Boltzmann equation needs every phonon to be real.", "There are imaginary modes at 4 of the 6 wavevectors that were calculated. The lowest calculated mode is 57i cm⁻¹ at q = (1, 0, 1/2). It has 88% of its kinetic energy on O. O moves furthest. So the crystal would distort at 0 K, unless zero-point motion prevents it. Heat can make such a structure stable, which harmonic phonons can't show."]}, "run_times": {"this_property": ["Our DFT code, r²SCAN single point, 236 runs: from 13 s (30 atoms, 48 k-points) to 89 s (60 atoms, 24 k-points) on 16 vCPUs (AMD EPYC), summing to 2.2 h.", "Our DFT code, r²SCAN DFPT permittivity and Born charges with their ground state (30 atoms, 30 k-points, further k-points of its own for the field's response): 38 s on 16 vCPUs (AMD EPYC).", "phonopy, phonon spectrum and thermal properties from given force constants (30 atoms): 15 s on 4 vCPUs (AMD EPYC).", "phonopy, phonon density of states from given force constants (30 atoms): 7 s on 4 vCPUs (AMD EPYC).", "Together these used 36 vCPU-hours."]}}